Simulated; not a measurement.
{"formula": "Tm", "space_group": "P6_3/mmc", "property": "sound speeds, the Debye temperature, and rough estimates of the thermal conductivity", "method": {"name": "Christoffel's equation for sound, starting from the crystal as relaxed in SCAN", "program": "VASP 6.6.1", "in_general": "The elastic constants, from strained cells in the ground state's own method, give the speeds and the Debye temperature. Cahill's model gives the conductivity of a glass, and Slack's formula a rough one for the crystal, with no scattering calculated and the anharmonicity guessed from Poisson's ratio. In our test on 51 measured crystals, with r²SCAN's elastic constants, Slack's was typically off by a factor of 2.6, either way. The ground state's own program gives the stresses. Our own scripts fit the elastic constants to them, and apply the published formulas.", "caveats": ["Our PAW files hold the 4f electrons of Tm in the core, as those of a trivalent ion, so its 4f moments and levels are left out unless a method treats that shell by name."]}, "values": {"longitudinal_sound_speed_of_a_polycrystal_in_km/s": null, "shear_sound_speed_of_a_polycrystal_in_km/s": null, "Debye_mean_of_the_sound_speeds_in_km/s": null, "highest_sound_speed_in_any_direction_in_km/s": null, "lowest_sound_speed_in_any_direction_in_km/s": null, "acoustic_impedance_of_a_polycrystal_in_MRayl": null, "Debye_temperature_from_the_elastic_constants_in_K": null, "least_lattice_thermal_conductivity_at_300_K_by_Cahill's_model_in_W/(m_K)": null, "lattice_thermal_conductivity_at_300_K_by_Slack's_formula_in_W/(m_K)": null}, "structure": {"cell": {"a": 3.515, "c": 5.475}, "sites": [["Tm", "2c", "1/3", "2/3", 0.25]], "relaxed_in": "SCAN", "starting_structure": "a measured one from the Crystallography Open Database"}, "notes_on_the_results": {"notes": ["Sound, from the elastic constants by VASP's SCAN: not settled. A strained cell lies 1.9 meV per atom higher than it would if its stress were linear in the strain, so the stresses give no reliable elastic constants. That can happen where a strain lets an open shell's orbitals or spins settle into another state, or where the crystal is near an instability."]}, "run_times": {"this_calculation": ["The learned potential PET-OMat, finite-difference Hessian to precondition DFT's relaxation, 5 runs (2 atoms): 1 to 11 s each on 4 vCPUs (AMD EPYC), summing to 24 s.", "VASP, SCAN relaxation in a fixed cell for the elastic constants, 3 runs (2 atoms, 7,935 k-points, spin-polarised, 1 step): 2.8 to 4.8 min each on 16 vCPUs, summing to 11 min.", "VASP, SCAN relaxation in a fixed cell for the elastic constants, 2 runs (2 atoms, 7,935 k-points, spin-polarised): 44 min (3 steps) and 98 min (2 steps) on 32 vCPUs (AMD EPYC).", "Together these used 79 vCPU-hours."]}}